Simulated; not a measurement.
{"formula": "YAgO2", "space_group": "R-3m", "property": "dielectric response", "method": {"name": "r²SCAN perturbation theory, at 0 K", "program": "dft", "known_error": "In our tests against measurements, in r²SCAN, electronic permittivities under 5, in transition metals' compounds, were typically 10% off (4 crystals), and static ones under 20 were 4% off (85, mostly measured at room temperature)."}, "notes": ["The indices and the reflectance, at normal incidence, hold well below the gap and above the vibrations, and the polarisability is by Clausius and Mossotti's relation. A single permittivity is a mean over directions, and the single index and the reflectance follow from the mean electronic permittivity. The principal indices are listed lowest first, and the birefringence is their spread.", "Tensors have x along a and y in the plane of a and b, and a Born tensor is that of the atom at its site's listed position, with a row for each direction of the field.", "The listed frequencies are harmonic, at Γ and transverse, with each degenerate set given once. Stability away from Γ wasn't calculated.", "The remaining notes are on the crystal's structure and ground state.", "r²SCAN puts Cu's and Ag's filled d levels too high, so such a compound's gap is typically 0.8 to 1.5 eV too narrow, and can close."], "structure": {"cell": {"a": 3.504, "c": 18.614}, "sites": [["Ag", "3a", 0, 0, 0], ["Y", "3b", 0, 0, 0.5], ["O", "6c", 0, 0, 0.1106]], "relaxed_in": "r²SCAN", "starting_structure": "a calculated one from the Open Quantum Materials Database"}, "values": {"static_permittivity": 9.94, "electronic_permittivity": 4.6, "ionic_permittivity": 5.34, "refractive_index": 2.14, "principal_refractive_indices": [2.105, 2.164, 2.164], "birefringence": 0.059, "reflectance_below_the_gap": 0.133, "electronic_polarisability_Å3_per_formula_unit": 8.59, "static_permittivity_tensor": [[11.0, 0, 0], [0, 11.0, 0], [0, 0, 7.86]], "electronic_permittivity_tensor": [[4.68, 0, 0], [0, 4.68, 0], [0, 0, 4.43]], "born_charges_e": [{"site": "Ag", "mean": 0.76, "tensor": [[0.28, 0, 0], [0, 0.28, 0], [0, 0, 1.73]]}, {"site": "Y", "mean": 3.9, "tensor": [[4.18, 0, 0], [0, 4.18, 0], [0, 0, 3.32]]}, {"site": "O", "mean": -2.33, "tensor": [[-2.23, 0, 0], [0, -2.23, 0], [0, 0, -2.53]]}], "infrared_active_frequencies_cm-1": [89, 231, 318, 514], "permittivity_that_each_adds": [0.19, 0.31, 4.01, 0.83], "other_optical_frequencies_cm-1": [373, 609], "highest_polar_longitudinal_frequency_cm-1": 647}, "ground_state": {"method": "r²SCAN", "program": "dft", "energy_above_hull_meV_per_atom": 0, "magnetic_order": "none"}, "notes_on_the_results": {"notes": ["Of the 5.34 that the ions add to the mean permittivity, 4.01 comes from the vibration at 318 cm⁻¹ (kinetic energy 79% O and 20% Y) and 0.83 from that at 514 cm⁻¹ (85% O and 12% Ag). The lowest vibration that adds 0.1 or more is at 89 cm⁻¹ (52% Ag and 41% Y), and adds 0.19. The polar vibrations' mean frequency, weighted by what each adds and taken over inverse squares, is 272 cm⁻¹.", "The lowest optical vibration's kinetic energy is 52% Ag and 41% Y, and the highest one's 100% O.", "The structure's symmetry forbids piezoelectricity."]}, "run_times": {"this_property": ["r²SCAN DFPT Γ-point phonons, permittivity and Born charges with their ground state (4 atoms, 196 k-points, further k-points of its own for the field's response): 15 s on 4 vCPUs (AMD EPYC)."]}}